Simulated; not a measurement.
{"film": "amorphous Ga–Zn oxide (Ga:Zn = 2:1)", "defect": "one H in an oxygen vacancy", "method": "Plane-wave PAW DFT in VASP 6.6.1, with the potentials In_d, Ga_d_GW, Zn, O and H, at 450 eV, in a periodic amorphous cell of about 72 metal atoms, made self-consistent at the one k-point (¼, ¼, ¼). Each run begins with a rough one in PBEsol, which in a charged cell gives a BRMIX warning, as it starts from neutral atoms. Every run is a single point at a structure that r²SCAN relaxed in our DFT code, in a cell that a learned potential had quenched. A defect's structure is a minimum from a search about one site. It needn't be the lowest there, nor its charge the stable one. The cell has one defect for about 100 O, and a uniform background cancels any charge. Its O are matched to the perfect film's by the least movement, which also names any vacant site, and a distance from the defect is from the nearest of that site and its H. r²SCAN and LAK are meta-GGAs, and HSE06 is a screened hybrid. A quadrupole coupling, as NMR sees it, is C_Q = eQV_zz/h, where V_zz is the largest principal value in size of the electric field gradient at the nucleus, with the atoms at rest and no spin. η is that tensor's asymmetry, from 0 to 1, and near 1 the sign of C_Q means little. Q is 2.85783 for ²H, −25.58 for ¹⁷O, 772 for ¹¹⁵In, 107 for ⁷¹Ga and 122 for ⁶⁷Zn, in mb (Pyykkö, Mol. Phys. 116, 1328, 2018), the last good to 8%. The cores are frozen, so their polarisation is left out. The atoms described are any H, any hydroxyl's O, the nearest metal to any H on metal and, where electrons are trapped, the nearby metal or pair of metals whose spheres gain most s electrons in r²SCAN. Beside an H, those must also match the metals that hold the electrons in our DFT code. If that leaves no O or no metal, the most changed one is added, which is that within 4 Å whose 1s level the defect moves most, up or down. In, Ga and Zn count as bonded to O within 2.65, 2.35 and 2.5 Å, and to H within 2.45, 2.2 and 2.25, and H to O within 1.3.", "film's_making": "The film is modelled by 8 cubic, periodic and stoichiometric cells of 168 atoms, with no surface and no hydrogen of their own. A learned potential cooled each from a melt, at 10 K/ps from 1,900 to 700 K, at no pressure. r²SCAN relaxed the cells to zero pressure, though a cube keeps a shear stress of about 1 GPa, and aged them: it put a vacancy (neutral, and +2) or a proton at each O, or a hydride beside each metal atom, relaxed, undid that and relaxed again, and kept any form that was over 0.04 eV lower with no O–O or metal–metal bond. A wider search can still find lower ones. A sputtered or ALD film isn't made so, and its structure may differ.", "known_errors": "Against PySCF's r²SCAN with all electrons in 11 small molecules, the gradients at In, Ga and Zn were on average 10 to 12% too small with the usual potentials, and 2 to 4% with semicore ones, which free the next s and p shells. With either they were about 4% too small at O, and 3% too large at H. In four cells of amorphous InGaZnO₄, semicore potentials raised In's by 10%, Ga's by 9% and Zn's by 4%. No value here is corrected for that. In five defects' cells with the usual potentials, a cutoff of 600 eV or four k-points moved an element's in r²SCAN by under 1% on average. No larger cell was tried, and no second code has repeated a film.", "lab_check": "Against seven measured couplings of Zn, Ga and O in crystalline oxides and hydroxides, r²SCAN's median miss was 20%, which misses our bar of 15%, LAK's 20% and HSE06's 18%. r²SCAN's were 20 to 26% too small at three Ga, 43% at the one Zn, and up to 17% too large at three O. With semicore potentials, which we tried afterwards, its median miss was 18%. We found none at In or H, or in a film.", "series": "Quadrupole couplings: single H atoms in oxygen vacancies in amorphous Ga–Zn oxide (Ga:Zn = 2:1)", "cell": {"name": "cell 3, site 167", "atoms_with_no_defect": "Ga48 Zn24 O96", "side_Å": 12.69, "film's_density_g/cm³": 5.08}, "charge": "+1", "hydrogen_is": "H on metal", "metals_about_the_vacant_site_in_the_perfect_film": "Ga3", "atoms_within_4_Å_of_the_defect_or_described_below,_by_their_numbers_in_this_cell,_xyz_in_Å": "the vacant site: 0.11 0.00 0.20; H 167: 0.00 0.00 0.00; Ga 14: -1.08 1.21 -0.35; Ga 26: 0.99 -0.98 -1.18; O 120: -0.05 2.48 -1.23; O 99: 0.97 -2.60 -0.25; O 162: -1.90 0.73 -1.95; O 74: 0.23 1.38 2.67; O 97: 1.16 0.25 -2.63; Ga 1: 0.72 -0.34 3.05; O 133: 2.88 -0.61 -0.62; O 155: -0.36 -1.83 -2.30; O 127: -2.07 2.11 0.91; O 116: 2.27 -0.91 2.37; O 150: -0.68 -1.49 2.95; Zn 68: -0.28 1.54 -2.94; O 126: -3.37 -0.19 0.33; Ga 45: 1.15 2.82 1.91; O 102: 2.60 2.50 0.80; Zn 62: 3.61 0.72 0.56; Zn 61: -0.66 -3.45 -1.33; Ga 18: -3.57 0.18 -1.50", "nuclei": [{"nucleus": "²H of atom 167", "is": "an H on metal", "neighbours_(and_how_many_O_each_metal_has)": "Ga at 1.66 Å (3 O), Ga at 1.83 Å (4 O); nearest O at 2.77 and 2.79 Å", "C_Q_MHz": {"r²SCAN": 0.068, "LAK": 0.071, "HSE06": 0.071}, "η": {"r²SCAN": 0.32, "LAK": 0.32, "HSE06": 0.33}}, {"nucleus": "¹⁷O of atom 74", "is": "the most changed O within 4 Å", "neighbours_(and_how_many_O_each_metal_has)": "Ga at 1.83 Å (4 O), Ga at 1.87 Å (4 O), Zn at 1.97 Å (4 O)", "from_the_defect_Å": 2.84, "in_the_perfect_film": "Ga at 1.85 Å (4 O), Ga at 1.85 Å (4 O), Zn at 1.98 Å (4 O)", "moved_from_there_Å": 0.2, "in_the_perfect_film_in_r²SCAN": {"C_Q_MHz": 5.68, "η": 0.6}, "C_Q_MHz": {"r²SCAN": 5.68, "LAK": 5.3, "HSE06": 5.84}, "η": {"r²SCAN": 0.94, "LAK": 0.95, "HSE06": 0.95}}, {"nucleus": "⁷¹Ga of atom 14", "is": "the nearest metal to an H on metal", "neighbours": "O at 1.84, 1.86 and 1.86 Å; H at 1.66 Å; nearest metal Zn at 2.73 Å", "from_the_defect_Å": 1.66, "in_the_perfect_film": "O at 1.82, 1.84, 1.86 and 1.86 Å; nearest metal Zn at 2.72 Å", "moved_from_there_Å": 0.08, "in_the_perfect_film_in_r²SCAN": {"C_Q_MHz": 10.1, "η": 0.46}, "C_Q_MHz": {"r²SCAN": -9.5, "LAK": -9.8, "HSE06": -10.2}, "η": {"r²SCAN": 0.7, "LAK": 0.69, "HSE06": 0.58}}], "other_atoms_within_4_Å": {"columns": "the atom (and its neighbours), its distance from the defect in Å, C_Q in MHz in the perfect film in r²SCAN, the same here in r²SCAN, LAK and HSE06, and η here in r²SCAN", "rows": ["Ga 26 (4 O and 1 H, was 5 O) 1.83 -17.4 30.3 30.4 31.6 0.78", "O 120 (Ga2Zn) 2.77 4.87 4.87 4.51 5.02 0.32", "O 99 (Ga2Zn) 2.78 5.14 5.08 4.68 5.30 0.62", "O 162 (Ga2Zn) 2.82 5.85 5.78 5.37 5.98 0.35", "O 97 (Ga2Zn) 2.89 5.14 5.23 4.95 5.38 0.14", "Ga 1 (4 O) 2.94 10.9 26.3 26.4 27.5 0.51", "O 133 (Ga2Zn) 2.95 5.72 5.98 5.67 6.13 0.10", "O 155 (Ga2Zn) 2.96 -5.00 -4.82 -4.54 -4.99 0.87", "O 127 (Ga3) 3.09 5.49 5.46 5.07 5.69 0.66", "O 116 (Ga2) 3.20 -5.60 4.98 4.73 5.15 0.67", "O 150 (GaZn2) 3.23 4.82 5.15 4.77 5.29 0.64", "Zn 68 (4 O) 3.33 24.9 23.3 23.6 23.7 0.71", "O 126 (Ga3) 3.39 3.56 3.05 2.72 3.25 0.19", "Ga 45 (4 O) 3.46 8.0 8.0 7.9 -8.2 1.00", "O 102 (Ga2Zn2) 3.58 -4.22 -4.42 -4.17 -4.61 0.67", "Zn 62 (4 O) 3.58 -24.7 -23.7 -24.0 -24.7 0.63", "Zn 61 (4 O) 3.76 -30.0 -30.6 -30.8 -32.0 0.68", "Ga 18 (4 O) 3.88 20.9 21.8 21.9 22.6 0.48"]}, "run_times": ["r²SCAN ground state, with core levels and field gradients, in VASP, 2 runs (168 atoms): 548 to 660 s each on 16 vCPUs (Intel Xeon).", "LAK ground state, with core levels and field gradients, in VASP (168 atoms): 792 s on 16 vCPUs (AMD EPYC).", "HSE06 ground state, with core levels and field gradients, in VASP (168 atoms): 3,730 s on 16 vCPUs (AMD EPYC)."]}